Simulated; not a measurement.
{"formula": "K3LaPu2S6", "space_group": "C2/m", "property": "magnetic ground state among collinear orders", "method": {"name": "r²SCAN+rVV10", "program": "dft", "known_error": "On compounds of Ce, Yb and the actinides in our tests, it told rightly whether a magnet has a net moment or is an antiferromagnet in 29 of 41, and gave moments to 30 of 43 that have no magnetic order."}, "notes": ["The moments are spins alone, and a site's is that within a sphere whose radius is about 0.4 of its atom's shortest bond.", "A label such as S1 counts that element's sites, in the structure's order.", "The values with spin–orbit coupling rest on a further run, with no atom moved and the spins started along c. All the others leave it out. A small change in an actinide's spin doesn't show that the coupling matters little.", "A partly filled 5f shell has several states in r²SCAN, and a calculation can end in one that is up to 0.1 eV per atom above the lowest, with another gap and another ranking of the magnetic orders.", "The moments on plutonium are the spins alone, without the orbital moment, which opposes the spin and is usually as large or larger. The real moments on plutonium, and their order, may be quite different, or they may vanish. With five 5f electrons plutonium's real moment is about 1 μB at most, and with six it is zero, so a larger spin here doesn't mean a larger real moment.", "r²SCAN puts the filled 5f levels of plutonium too high and the empty ones too low, so the real gap may be much wider than r²SCAN's."], "caution": "Some of these results are doubtful; see the notes after them.", "values": {"magnetic_order": "ferromagnetic", "kind_of_order_is_decided_in_this_method": false, "net_moment_μB_per_formula_unit": 10.0, "magnetisation_T": 0.35, "site_moments_μB": {"Pu": 4.74, "S1": -0.04, "S2": -0.04}, "with_spin_orbit": {"sizes_of_spin_moments_μB": {"Pu": 4.57}, "net_spin_moment_μB_per_formula_unit": 9.71}, "without_it_on_the_same_k_points": {"sizes_of_spin_moments_μB": {"Pu": 4.74}, "net_spin_moment_μB_per_formula_unit": 10.0}, "list_of_orders": [{"order": "parallel spins", "energy_meV_per_magnetic_atom": 0}, {"order": "spins opposed in none of the Pu–Pu pairs at 4.19 Å and all at 7.63 Å", "energy_meV_per_magnetic_atom": 0.1}, {"order": "spins opposed in 2/3 of the Pu–Pu pairs at 4.19 Å and all at 7.63 Å", "energy_meV_per_magnetic_atom": 1.0}, {"order": "spins opposed in 1/3 of the Pu–Pu pairs at 4.19 Å and half at 7.63 Å", "energy_meV_per_magnetic_atom": 1.2}, {"order": "spins opposed in all of the Pu–Pu pairs at 4.19 Å and all at 7.63 Å", "energy_meV_per_magnetic_atom": 6.5}]}, "structure": {"cell": {"a": 7.272, "b": 12.514, "c": 7.629, "beta": 108.52}, "sites": [["K", "2a", 0, 0, 0], ["K", "4g", 0, 0.3345, 0], ["La", "2d", 0, 0.5, 0.5], ["Pu", "4h", 0, 0.1668, 0.5], ["S", "4i", 0.2289, 0, 0.7079], ["S", "8j", 0.2396, 0.3295, 0.7084]], "relaxed_in": "r²SCAN+rVV10", "starting_structure": "a calculated one from the Alexandria database"}, "ground_state": {"method": "r²SCAN+rVV10", "program": "dft", "energy_above_hull_meV_per_atom": 1}, "notes_on_the_results": {"notes": ["By their coarse meshes of k-points, the list's energies can be several meV off.", "The magnetic order is undecided, since the lowest states are too close to rank with confidence. One of them has opposed spins and no net moment, and the values are for another.", "This is the lowest state found from ten collinear starts. The list's distances and energies, per Pu, are from rougher runs with fewer k-points, on the structure relaxed from parallel spins. The gap depends on the order: in r²SCAN+rVV10 and on the same k-points, another state, with opposed spins and no net moment, has a gap that is 0.20 eV wider. The list leaves out further states, from +4.0 up."]}}